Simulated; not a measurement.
{"formula": "CaRhIr", "space_group": "Imma", "property": "Mössbauer parameters", "of": {"nucleus": "193Ir"}, "method": {"name": "r²SCAN", "program": "dft", "known_error": "These runs use's own PAW data, which differ from the ground state's."}, "notes": ["Spin–orbit coupling is left out, which can move the gradients at and beside Ir. In our tests it moved some heavy elements' by next to nothing, and Bi's in Bi₂Se₃ by over half."], "structure": {"cell": {"a": 5.206, "b": 5.362, "c": 7.6}, "sites": [["Ca", "4e", 0, 0.25, 0.6233], ["Rh", "4a", 0, 0, 0], ["Ir", "4c", 0.25, 0.25, 0.25]], "relaxed_in": "r²SCAN", "starting_structure": "a calculated one from the Alexandria database"}, "values": {"sites": {"Ir": {"isomer_shift_mm_per_s": 1.68, "quadrupole_splitting_mm_per_s": -1.69, "Vzz_1e21_V_per_m2": -10.8, "asymmetry": 0.29, "Vzz_axis": "at 48° to its shortest bond (to Ir)"}}}, "ground_state": {"method": "r²SCAN", "program": "dft", "energy_above_hull_meV_per_atom": 3, "magnetic_order": "none"}, "notes_on_the_results": {"notes": ["The parameters are for atoms at rest. Velocities are for the γ ray of 73 keV. The splitting has the sign of eQVzz, for the ground level's tabulated quadrupole moment Q of +751 mb (Stone, IAEA, INDC(NDS)-0833, 2021).", "By Löwdin's projections in the DFT code, Ir's d orbitals hold 7.98 electrons, and dxy + dx²−y² − (dxz + dyz)/2 − dz² is +0.30, with z along the axis of Vzz. These counts move charge from anions to cations, so they compare only between sites with like neighbours, and to about 0.03 electron. A positive imbalance makes Vzz more positive, but uneven p orbitals, which aren't counted, often outweigh it.", "The isomer shift is against Ir metal, from the density at the nucleus by a straight line that is fitted to the measured shifts of 7 sites. So few sites make the known error itself unsure, and five of them are complex ions, which we calculated in salts of our own choice."]}, "run_times": {"this_property": ["r²SCAN single point with electric field gradients (6 atoms, 16×16×16 k-mesh): 2.2 min on 4 vCPUs (Intel Xeon).", "r²SCAN single point with electric field gradients on a coarser k-mesh as a check (6 atoms, 12×12×12 k-mesh): 23 s on 4 vCPUs (Intel Xeon).", "r²SCAN single point (6 atoms, 10×10×10 k-mesh): 21 s on 4 vCPUs (AMD EPYC).", "Together these used 12 vCPU-minutes."]}}